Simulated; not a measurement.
{"film": "amorphous In–Ga–Zn oxide (In:Ga:Zn = 3:2:1)", "defect": "one H in an oxygen vacancy", "method": "Plane-wave PAW DFT in VASP 6.6.1, with the potentials In_d, Ga_d_GW, Zn, O and H, at 450 eV, in a periodic amorphous cell of about 72 metal atoms, made self-consistent at the one k-point (¼, ¼, ¼). Each run begins with a rough one in PBEsol, which in a charged cell gives a BRMIX warning, as it starts from neutral atoms. Every run is a single point at a structure that r²SCAN relaxed in our DFT code, in a cell that a learned potential had quenched. A defect's structure is a minimum from a search about one site. It needn't be the lowest there, nor its charge the stable one. The cell has one defect for about 100 O, and a uniform background cancels any charge. Its O are matched to the perfect film's by the least movement, which also names any vacant site, and a distance from the defect is from the nearest of that site and its H. r²SCAN and LAK are meta-GGAs, and HSE06 is a screened hybrid. A shift is a core electron's binding energy, as XPS sees it, less its element's mean in the perfect cell. An initial-state shift has no hole, and is that of the depth of r²SCAN's 1s level, for the metals too. A shift with the hole comes from the cost in total energy of taking an electron from one atom's O 1s, In 3d, Ga 2p or Zn 2p shell and out of the cell, while the valence electrons relax, without spin, and the atoms and the other core electrons are held. That cost less the 1s level's depth is set against its mean over eight O, or two atoms of that metal, drawn at random from the perfect cell, and the difference is added to the initial-state shift. A defect's cell is aligned with the perfect one on the levels of the half of the atoms that lie furthest from the defect. The atoms described are any hydroxyl's O, the nearest metal to any H on metal and, where electrons are trapped, the nearby metal or pair of metals whose spheres gain most s electrons in r²SCAN. Beside an H, those must also match the metals that hold the electrons in our DFT code. If that leaves no O or no metal, the most changed one is added, which is that within 4 Å whose 1s level the defect moves most, up or down. In, Ga and Zn count as bonded to O within 2.65, 2.35 and 2.5 Å, and to H within 2.45, 2.2 and 2.25, and H to O within 1.3.", "film's_making": "The film is modelled by 8 cubic, periodic and stoichiometric cells of 174 atoms, with no surface and no hydrogen of their own. A learned potential cooled each from a melt, at 10 K/ps from 1,900 to 700 K, at no pressure. r²SCAN relaxed the cells to zero pressure, though a cube keeps a shear stress of about 1 GPa, and aged them: it put a vacancy (neutral, and +2) or a proton at each O, or a hydride beside each metal atom, relaxed, undid that and relaxed again, and kept any form that was over 0.04 eV lower with no O–O or metal–metal bond. A wider search can still find lower ones. A sputtered or ALD film isn't made so, and its structure may differ.", "known_errors": "An initial-state shift can have the wrong sign beside a defect: in our first 450 or so defects, r²SCAN's hole added 0.4 to 1.0 eV at a hydroxyl, and took 0.3 to 1.0 eV from a metal with trapped electrons, 0.2 ± 0.1 from a hydride's metal and 0.1 ± 0.2 from an O beside a vacancy. Beside a charged defect that was alone, with no free carriers, the shifts would be roughly 0.2 eV higher for each positive charge and lower for each negative one, which can be 100% of them, and that isn't added. The few drawn atoms leave the zero of the shifts with a hole unsure by about 0.04 eV, or 8% of a shift of 0.5 eV. In five defects' cells, a cutoff of 600 eV or four k-points moved r²SCAN's shifts by at most 0.01 eV, or 2% of their mean size. Between gases, such shifts were within about 5% of those of PySCF with all electrons, though each metal had only two or three gases. No larger cell was tried, and no second code has repeated a film.", "lab_check": "Against hydroxyls' measured O 1s shifts in eight crystalline hydroxides and oxyhydroxides, r²SCAN's were 14% (0.16 eV) off on average, mostly too small, which passes our bar of 25%. LAK's and HSE06's were 12% off. In amorphous InGaZnO₄, ZnGa₂O₄ and ZnAl₂O₄, seven separations of O 1s from a metal's line, less the same in that metal's own oxide, were 92% (0.23 eV) off in r²SCAN, which misses that bar, though the sources themselves scatter by 0.1 to 0.3 eV. The shifts of metal–metal bonds in GaSe and InSe had the right sign and were 33% too small, but are too few for a test. No shift at a vacancy or a hydride was checked.", "series": "XPS shifts: single H atoms in oxygen vacancies in amorphous In–Ga–Zn oxide (In:Ga:Zn = 3:2:1)", "cell": {"name": "cell 1, site 157", "atoms_with_no_defect": "In36 Ga24 Zn12 O102", "side_Å": 13.07, "film's_density_g/cm³": 6.15}, "charge": "+1", "hydrogen_is": "H on metal", "metals_about_the_vacant_site_in_the_perfect_film": "In2GaZn", "atoms_within_4_Å_of_the_defect_or_described_below,_by_their_numbers_in_this_cell,_xyz_in_Å": "the vacant site: 0.30 -0.22 0.13; H 173: 0.00 0.00 0.00; Ga 48: -1.38 0.65 0.47; Zn 70: 1.33 0.26 -2.07; In 17: 0.21 -2.83 0.85; O 153: -1.71 2.16 -0.55; O 133: 2.60 1.21 -0.85; O 73: -1.68 0.53 2.30; O 85: -1.27 -0.85 -2.47; O 137: -3.04 -0.13 0.03; O 110: 2.06 -2.29 1.57; O 151: 1.54 0.85 2.73; In 7: 2.63 1.54 1.18; O 77: -1.77 -2.57 0.48; O 99: -0.28 -2.00 2.79; O 127: 0.27 1.51 -3.01; O 118: 1.58 -1.51 -2.76; In 19: -2.65 -1.80 -1.26; Zn 68: -0.47 2.89 -1.82; In 12: 1.59 -1.08 3.46; O 79: -0.20 -3.43 -1.72; Ga 47: -0.10 -2.20 -3.10", "atoms": [{"line": "O 1s of atom 133", "is": "the most changed O within 4 Å", "neighbours_(and_how_many_O_each_metal_has)": "Ga at 1.95 Å (4 O), Ga at 1.98 Å (4 O), Zn at 2.00 Å (4 O), In at 2.06 Å (4 O)", "from_the_defect_Å": 2.88, "in_the_perfect_film": "Ga at 1.91 Å (4 O), Ga at 1.93 Å (4 O), In at 2.06 Å (5 O), Zn at 2.12 Å (4 O)", "moved_from_there_Å": 0.05, "initial-state_shift_in_r²SCAN_eV": 1.51, "of_which_the_change_from_the_perfect_film_eV": 0.39, "shift_with_the_hole_eV": {"r²SCAN": 1.57, "LAK": 1.57, "HSE06": 1.63}}, {"line": "Ga 2p of atom 48", "is": "the nearest metal to an H on metal", "neighbours": "O at 1.85, 1.85 and 1.89 Å; H at 1.60 Å; nearest metal Ga at 3.03 Å", "from_the_defect_Å": 1.6, "in_the_perfect_film": "O at 1.84, 1.85, 1.88 and 1.89 Å; nearest metal Ga at 3.03 Å", "moved_from_there_Å": 0.07, "initial-state_shift_in_r²SCAN_eV": 0.04, "of_which_the_change_from_the_perfect_film_eV": 0.12, "shift_with_the_hole_eV": {"r²SCAN": -0.11, "LAK": -0.13, "HSE06": -0.13}}], "other_atoms_within_4_Å": {"columns": "the atom (and its neighbours), its distance from the defect in Å, its initial-state shift in r²SCAN, and the change in that from the perfect film, in eV", "rows": ["Zn 70 (4 O) 2.47 0.81 0.56", "In 17 (4 O, was 5 O) 2.71 0.58 0.23", "O 153 (InGaZn) 2.81 -0.14 -0.02", "O 73 (In2Ga) 2.89 -0.29 0.05", "O 85 (In2Ga) 2.91 0.33 -0.02", "O 137 (InGa2) 3.04 0.08 0.01", "O 110 (In2Ga) 3.07 0.32 0.18", "O 151 (In3) 3.08 -0.35 0.16", "In 7 (4 O, was 5 O) 3.11 0.09 -0.02", "O 77 (In3) 3.15 -0.19 0.10", "O 99 (In4) 3.25 -0.42 0.03", "O 127 (In2Zn2) 3.37 0.55 0.18", "O 118 (Ga2Zn) 3.42 0.35 0.19", "In 19 (5 O) 3.44 0.13 0.03", "Zn 68 (4 O) 3.45 0.13 0.03", "In 12 (6 O) 3.67 -0.17 0.15", "O 79 (Ga2) 3.73 0.20 0.21", "Ga 47 (4 O) 3.80 -0.01 0.10"]}, "initial-state_shifts_in_r²SCAN_of_the_cell's_101_O": {"mean_change_from_the_perfect_film_of_the_12_within_4_Å_eV": 0.12, "greatest_eV": {"here": 1.51, "at_the_same_sites_in_the_perfect_film": 1.12}, "number_over_+0.8_eV": {"here": 1, "at_the_same_sites_in_the_perfect_film": 1}}, "rough_addition_to_the_shifts_beside_the_defect_if_it_were_alone,_with_no_background_or_free_carriers,_as_a_point_charge_in_the_film's_calculated_static_permittivity_eV": 0.18, "mean_seconds_for_one_hole_on_16_vCPUs,_with_the_last_two_starting_from_r²SCAN's_orbitals": {"the start in PBEsol": 252, "r²SCAN": 350, "LAK": 499, "HSE06": 2378}, "run_times": ["r²SCAN ground state, with core levels and field gradients, in VASP, 2 runs (174 atoms): 449 to 734 s each on 16 vCPUs (AMD EPYC).", "single points with a core hole in r²SCAN, then LAK, then HSE06, in VASP, 2 runs (174 atoms): 3,010 to 3,952 s each on 16 vCPUs (AMD EPYC, Intel Xeon).", "LAK ground state, with core levels and field gradients, in VASP (174 atoms): 1,108 s on 16 vCPUs (AMD EPYC).", "HSE06 ground state, with core levels and field gradients, in VASP (174 atoms): 3,513 s on 16 vCPUs (AMD EPYC)."]}